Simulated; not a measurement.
{"formula": "CaCu2Sn2", "space_group": "C2/m", "property": "surface energy and work function", "of": {"face": "(1 0 0)", "terminations": ["Ca, with Sn at 1.50 Å beneath it as cut", "Sn, with Cu at 1.00 Å beneath it as cut"]}, "method": {"name": "r²SCAN on a slab", "program": "dft", "known_error": "In our r²SCAN tests, work functions were 0.2 eV too low on average and up to 0.7 (37 faces of 16 crystals), and five elements' mean surface energies within 21% of measurement; compounds' are untested."}, "notes": ["The surface stress is rough: in our test on one face of a metal, it went from 0.8 to 1.9 N/m with the mesh and the thickness.", "The cut breaks 19.8 Ca–Sn (3.43 to 3.62 Å), 14.9 Ca–Cu (3.12 to 3.27 Å) and 5.0 Sn–Sn (3.00 Å) bonds per nm², for the two new faces together.", "The slab's two sides differ, so its energy and stress are their means, and any pair of numbers is in the order of the terminations.", "The slab is bare and stoichiometric. A learned potential (PET-OMat) chose its cut and starting positions, from which r²SCAN relaxed it, with its middle held. A reconstruction may have been missed, and no other thickness was tried.", "The values leave out spin–orbit coupling."], "caution": "The crystal's structure or ground state is in some doubt; see the notes after the results.", "values": {"mean_surface_energy_J_per_m2": 0.8, "work_function_eV": [2.29, 4.4], "mean_tensile_surface_stress_averaged_over_directions_N_per_m": -0.7, "outer_atoms_move_out_from_slab_middle_A": [{"Ca": -0.45}, {"Sn": -0.23}]}, "structure": {"cell": {"a": 10.97, "b": 4.2, "c": 4.806, "beta": 107.44}, "sites": [["Ca", "2a", 0, 0, 0], ["Cu", "4i", 0.2613, 0, 0.8656], ["Sn", "4i", 0.3571, 0, 0.4301]], "relaxed_in": "r²SCAN", "starting_structure": "a calculated one from the Materials Project", "slab": {"atoms": 15, "thickness_A": 15.7, "surface_cell": {"a": 4.2, "b": 4.81, "gamma": 90.0}}}, "ground_state": {"method": "r²SCAN", "program": "dft", "energy_above_hull_meV_per_atom": 0, "magnetic_order": "none"}, "notes_on_the_results": {"notes": ["Another cut of this face gives 0.79 J/m².", "The remaining notes are on the crystal's structure and ground state.", "Learned potentials relaxed some other structures of this formula and put them higher, and DFT didn't calculate them, so one may still be lower."]}, "run_times": {"this_property": ["The learned potential PET-OMat, first guess at the structure, which DFT may not use (5 atoms): 9 s on 4 vCPUs (AMD EPYC).", "The learned potential PET-OMat, screening and relaxations of candidate slabs, 3 runs (at most 112 atoms): from 29 s (1 face) to 2.8 min (14 faces) on 16 vCPUs (AMD EPYC), summing to 3.9 min.", "r²SCAN relaxation in a fixed cell, 4 runs (cell with vacuum): from 44 s (15 atoms, 72 k-points, 5 steps) to 55 s (30 atoms, 40 k-points, 4 steps) on 16 vCPUs (AMD EPYC), summing to 3.5 min.", "r²SCAN single point, 8 runs: from 15 s (5 atoms, 2,028 k-points) to 99 s (30 atoms, 84 k-points, cell with vacuum) on 16 vCPUs (AMD EPYC), summing to 6.4 min.", "Together these used 3.7 vCPU-hours.", "These runs were for 4 cuts of its faces together."]}}